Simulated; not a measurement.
{"formula": "TaMo3", "space_group": "P4/nmm", "property": "plasma frequency and Fermi velocity", "method": {"name": "r²SCAN", "program": "The DFT code and BoltzTraP2 26.3.1", "known_error": "In our tests on 28 metals, its plasma frequencies missed the measured ones by 13% in the median and were mostly too high, most of all in the magnets Fe and FeSn, at 1.7 and 2.6 times the measured."}, "notes": ["BoltzTraP2 interpolated the bands from 6975 irreducible k-points. The sums over the Fermi surface are at 300 K, without spin–orbit coupling. The plasma frequency is Drude's, unscreened. All electrons are taken to have one mean free path λ, which isn't calculated. Correlations that make electrons heavier are left out."], "structure": {"origin_choice": 2, "cell": {"a": 3.179, "c": 12.798}, "sites": [["Ta", "2c", 0.25, 0.25, 0.1889], ["Mo", "2c", 0.25, 0.25, 0.4373], ["Mo", "2c", 0.25, 0.25, 0.6823], ["Mo", "2c", 0.25, 0.25, 0.9403]], "relaxed_in": "r²SCAN", "starting_structure": "a calculated one from the Alexandria database"}, "values": {"plasma_frequency_eV": 6.46, "rms_fermi_velocity_1e5_m_per_s": 8.36, "resistivity_times_mean_free_path_1e-16_ohm_m2": 10.4, "lowest_plasma_frequency_eV": 6.01, "highest_plasma_frequency_eV": 6.67, "resistivity_times_mean_free_path_along_best_axis_1e-16_ohm_m2": 9.82, "resistivity_times_mean_free_path_along_worst_axis_1e-16_ohm_m2": 11.9}, "ground_state": {"method": "r²SCAN", "program": "dft", "energy_above_hull_meV_per_atom": 0, "magnetic_order": "none"}, "notes_on_the_results": {"notes": ["The plasma frequency is 6.67 eV in the ab plane and 6.01 along c, with a root mean square of 6.46. On their own k-mesh, these sums have 0.37 states per eV and atom at the Fermi level.", "The resistivity times λ is 9.82 × 10⁻¹⁶ Ω m² in the ab plane and 11.9 along c, with a harmonic mean of 10.4."]}, "run_times": {"this_property": ["r²SCAN single point with band energies, 2 runs (8 atoms, 324 k-points): 17 s (bands at 77 k-points) and 19 s (bands at 180 k-points) on 4 vCPUs (Intel Xeon).", "r²SCAN single point with band energies, 14 runs (8 atoms, 324 k-points): from 8 s (bands at 320 k-points) to 33 s (bands at 1,395 k-points) on 16 vCPUs (Intel Xeon), summing to 4.3 min.", "BoltzTraP2, band interpolation and Boltzmann transport, 5 runs (8 atoms, 9 bands): from 11 s (396 irreducible k-points) to 48 s (2,541 irreducible k-points) on 4 vCPUs (Intel Xeon), summing to 1.7 min.", "BoltzTraP2, band interpolation and Boltzmann transport (8 atoms, 9 bands, 6,975 irreducible k-points): 4.2 min on 32 vCPUs (AMD EPYC).", "Together these used 3.5 vCPU-hours."]}}